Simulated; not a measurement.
{"formula": "C9H9N5O3", "space_group": "Cc", "property": "band gap under pressure", "method": {"name": "r²SCAN+rVV10, from cells of slightly less and more volume with the shape and atoms relaxed, at 0 K", "program": "dft", "known_error": "In our tests of r²SCAN on nine mostly stiff crystals without moments, the gap's dE/d ln V was on average 1.0 eV from the measured one and its dE/dP 7 meV per GPa, though a soft crystal's error per GPa can be many times that."}, "notes": ["Its molecules, chains or layers are only weakly bound to one another, so the modulus, and any slope per GPa, is rough.", "The remaining notes are on the crystal's structure and ground state.", "In a crystal of molecules, the gap in r²SCAN+rVV10 was typically 35 to 45% narrower than by G₀W₀ in our tests."], "values": {"gap_slope_with_pressure_meV_per_GPa": -157, "gap_slope_with_log_volume_eV": 2.41, "least_direct_gap_slope_with_log_volume_eV": 2.05, "hydrostatic_bulk_modulus_GPa": 15.3}, "structure": {"cell": {"a": 6.706, "b": 20.853, "c": 7.221, "beta": 94.86}, "sites": [["C", "4a", 0, 0.0081, 0], ["C", "4a", 0.0303, 0.3364, 0.6808], ["C", "4a", 0.0664, 0.0548, 0.4909], ["C", "4a", 0.114, 0.3583, 0.1535], ["C", "4a", 0.1459, 0.2562, 0.8475], ["C", "4a", 0.1831, 0.4742, 0.0899], ["C", "4a", 0.2486, 0.4106, 0.0892], ["C", "4a", 0.309, 0.4764, 0.5471], ["C", "4a", 0.4395, 0.3963, 0.0377], ["H", "4a", 0.0264, 0.3781, 0.262], ["H", "4a", 0.0345, 0.4849, 0.1298], ["H", "4a", 0.1914, 0.2991, 0.3506], ["H", "4a", 0.1777, 0.2248, 0.9644], ["H", "4a", 0.2162, 0.0656, 0.4548], ["H", "4a", 0.2651, 0.4266, 0.5522], ["H", "4a", 0.3622, 0.1905, 0.5598], ["H", "4a", 0.4528, 0.1198, 0.1412], ["H", "4a", 0.4912, 0.3471, 0.0419], ["O", "4a", 0.0855, 0.115, 0.9986], ["O", "4a", 0.2262, 0.3055, 0.2206], ["O", "4a", 0.2999, 0.0464, 0.909], ["N", "4a", 0.0409, 0.3119, 0.855], ["N", "4a", 0.1233, 0.2984, 0.5725], ["N", "4a", 0.1365, 0.06, 0.966], ["N", "4a", 0.1971, 0.2475, 0.6784], ["N", "4a", 0.4593, 0.1584, 0.505]], "relaxed_in": "r²SCAN+rVV10", "starting_structure": "a measured one from the Crystallography Open Database"}, "ground_state": {"method": "r²SCAN+rVV10", "program": "dft", "energy_above_hull_meV_per_atom": 399, "band_gap_eV": 2.44, "magnetic_order": "none"}, "notes_on_the_results": {"notes": ["With 2% less and more volume (steps of 0.02 in ln V), and the shape and atoms relaxed, the pressure changes by +0.33 and −0.29 GPa, which is a bulk modulus of 15.3 GPa. Each 1% of volume changes a by 0.64%, b by 0.00% and c by 0.30%, and the angles too.", "The r²SCAN+rVV10 gap changes by −51 meV when squeezed and by +46 meV when stretched, so dE/d ln V is 2.41 eV and dE/dP is −157.1 meV per GPa.", "The least direct gap changes by −41 meV when squeezed and by +41 meV when stretched, so its dE/d ln V is 2.05 eV and its dE/dP is −133.8 meV per GPa."]}, "run_times": {"this_property": ["r²SCAN+rVV10 relaxation in a fixed cell, 9 runs (52 atoms, 80 k-points): from 45 s (1 step) to 3.4 min (10 steps) on 16 vCPUs (Intel Xeon), summing to 19 min.", "r²SCAN+rVV10 single point with band energies, 3 runs (52 atoms, 24 k-points): from 10 s (bands at 29 k-points) to 34 s (bands at 32 k-points) on 16 vCPUs, summing to 54 s.", "Together these used 5.3 vCPU-hours."]}}